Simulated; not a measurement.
{"formula": "K2Tl4O7", "space_group": "P-31m", "property": "electric field gradients and quadrupole couplings", "method": {"name": "r²SCAN", "program": "dft", "known_error": "In our tests on 74 crystals, 83 quadrupole couplings of various elements lay typically 10% from the measured ones, and within 25% four times in five, though small ones can be far off."}, "notes": ["The gradients are for atoms at rest. Vzz is the tensor's principal value of largest size. A coupling is the size of eQVzz/h, for the isotope's tabulated quadrupole moment Q (Stone, IAEA, INDC(NDS)-0833, 2021). A site's number counts its element's sites in the structure's order.", "Spin–orbit coupling is left out, which can move the gradients at and beside Tl. In our tests it moved some heavy elements' by next to nothing, and Bi's in Bi₂Se₃ by over half.", "We haven't compared a gradient at Tl1 and Tl2 with measurement, so the known error doesn't cover it."], "caution": "The crystal's structure or ground state is in some doubt; see the notes after the results.", "structure": {"cell": {"a": 5.841, "c": 7.38}, "sites": [["K", "2c", "1/3", "2/3", 0], ["Tl", "2d", "1/3", "2/3", 0.5], ["Tl", "2e", 0, 0, 0.2826], ["O", "1a", 0, 0, 0], ["O", "6k", 0.3672, 0, 0.3211]], "relaxed_in": "r²SCAN", "starting_structure": "a guess, made by putting other elements into a structure that a learned potential had relaxed, and scaling its cell"}, "values": {"sites": {"K": {"Vzz_1e21_V_per_m2": -2.73, "asymmetry": 0.0, "Vzz_axis": "along c", "isotope": "39K", "quadrupole_coupling_size_MHz": 3.99, "highest_NQR_line_MHz": 1.99}, "Tl1": {"Vzz_1e21_V_per_m2": -0.086, "asymmetry": 0.0}, "Tl2": {"Vzz_1e21_V_per_m2": 3.33, "asymmetry": 0.0}, "O1": {"Vzz_1e21_V_per_m2": 12.7, "asymmetry": 0.0, "isotope": "17O", "quadrupole_coupling_size_MHz": 7.87, "highest_NQR_line_MHz": 2.36}, "O2": {"Vzz_1e21_V_per_m2": 6.84, "asymmetry": 0.67, "isotope": "17O", "quadrupole_coupling_size_MHz": 4.23, "highest_NQR_line_MHz": 1.18}}}, "ground_state": {"method": "r²SCAN", "program": "dft", "energy_above_hull_meV_per_atom": 64, "magnetic_order": "none"}, "notes_on_the_results": {"notes": ["The remaining notes are on the crystal's structure and ground state.", "In r²SCAN, a gap as narrow as this crystal's is often half the real one, or less."]}, "run_times": {"this_property": ["r²SCAN single point with electric field gradients (13 atoms, 245 k-points): 20 s on 4 vCPUs (Intel Xeon)."]}}